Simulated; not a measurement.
{"formula": "FeSi2", "space_group": "Cmce", "property": "relaxed structure and ground state", "method": {"name": "AM05", "program": "VASP 6.6.1", "in_general": "The crystal is relaxed with density functional theory in VASP, a plane-wave PAW code, using AM05, a GGA functional, with spin. DFT starts from a learned potential's guess (PET-MAD or PET-OMat) where that lies near the starting structure, and from the starting structure too where the guess goes far. A few collinear magnetic orders are tried wherever a moment survives, and the relaxation keeps the starting symmetry unless such an order lowers it. All this is at 0 K, for perfectly ordered crystals, without zero-point energy, spin–orbit coupling, a Hubbard U or long-range dispersion forces. VASP gives the energies, forces and stresses, and our own optimiser moves the atoms and the cell, with the stress corrected for the finite cutoff."}, "values": {"volume_Å3_per_atom": 12.11, "density_g_per_cm3": 5.12, "formation_energy_eV_per_atom": -0.589, "band_gap_eV": 0.76, "least_direct_gap_eV": 0.81, "magnetic_order": "none"}, "structure": {"cell": {"a": 9.756, "b": 7.702, "c": 7.733}, "sites": [["Fe", "8d", 0.2157, 0, 0], ["Fe", "8f", 0, 0.1916, 0.187], ["Si", "16g", 0.1265, 0.0455, 0.7261], ["Si", "16g", 0.1285, 0.226, 0.4493]], "relaxed_in": "AM05", "starting_structure": "a measured one from the Crystallography Open Database", "before_relaxation": {"space_group": "Cmce", "cell": {"a": 9.863, "b": 7.791, "c": 7.833}, "sites": [["Fe", "8d", 0.2146, 0, 0], ["Fe", "8f", 0, 0.1914, 0.1851], ["Si", "16g", 0.1273, 0.045, 0.7261], ["Si", "16g", 0.1282, 0.2254, 0.4488]]}}, "measured": ["Measured at an unlisted temperature: a = 9.863 Å, b = 7.791 Å and c = 7.833 Å (Dusausoy et al., Acta Crystallographica B 27, 1209, 1971; COD 2106045). The relaxed volume is 3.5% smaller. In the measured cell, the relaxed fractional coordinates put every atom within 0.02 Å of its measured place."], "notes_on_the_results": {"notes": ["Relaxed FeSi₂: space group Cmce, 24 atoms in the primitive cell, 12.11 Å³ per atom, 5.12 g/cm³", "Neighbours: Fe1 has 8 Si at 2.31 to 2.36 Å and 2 Fe at 2.95 Å. Fe2 has 8 Si at 2.30 to 2.40 Å and 2 Fe at 2.95 Å. Si1 has 4 Fe at 2.30 to 2.39 Å and 5 Si at 2.44 to 2.55 Å. Si2 has 4 Fe (2 at 2.31, 1 at 2.34 and 1 at 2.40 Å) and 5 Si at 2.46 to 2.55 Å.", "Formation energy: −0.589 eV per atom, from hcp Fe (space group P6_3/mmc, antiferromagnetic in AM05, unlike the real metal; AM05 puts this form 46 meV per atom lower than bcc Fe) and Si (space group Fd-3m).", "Magnetism: no moments survive from a start with parallel spins.", "Band gap (AM05): 0.76 eV, indirect, from the zone-boundary point k = (1, 0, 0) to a point near k = (0, 0, 0.3). The least direct gap is 0.81 eV, at a point near k = (0, 0, 0.3). Here k is in the reciprocal axes of the conventional cell."]}, "run_times": {"this_calculation": ["VASP, AM05 single point, 3 runs (24 atoms): from 82 s (16 k-points, spin-polarised, light settings) to 2.3 min (64 k-points) on 32 vCPUs, summing to 5.5 min.", "The learned potential PET-OMat, finite-difference Hessian to precondition DFT's relaxation (24 atoms): 10 s on 4 vCPUs (AMD EPYC).", "VASP, AM05 relaxation (24 atoms, 36 k-points, 4 steps): 3.4 min on 32 vCPUs (Intel Xeon).", "VASP, AM05 single point with band energies (24 atoms, 72 k-points, bands at 115 k-points): 6.2 min on 32 vCPUs (Intel Xeon).", "Together these used 8.1 vCPU-hours."]}}